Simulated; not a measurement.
{"formula": "TiF", "space_group": "R-3m", "property": "phonon-limited electrical resistivity", "method": {"name": "An attempt at harmonic phonons and their coupling to the electrons by linear response in r²SCAN, without spin–orbit coupling, and then at the Boltzmann equation, whose result our own script scales to the converged plasma energy", "program": "dft"}, "notes": ["The DFT code relaxed the crystal again in r²SCAN, where its volume is 3.6% larger and its cell's proportions change by 3%. Linear response gave its harmonic phonons and their coupling to the electrons, on a mesh that stands for a supercell 11 Å wide. The electrons' smearing of 0.4 eV, with which the phonons were calculated, can hide a weak charge-density wave. For the sums over the Fermi surface, the phonons and their coupling were interpolated onto a much denser mesh.", "The second relaxation and the linear response have no dispersion forces."], "caution": "Some of these results are doubtful; see the notes after them.", "values": {"resistivity_300K_microohm_cm": null}, "structure": {"cell": {"a": 2.949, "c": 20.62}, "sites": [["Ti", "6c", 0, 0, 0.2184], ["F", "6c", 0, 0, 0.3891]], "relaxed_in": "r²SCAN+rVV10", "starting_structure": "a calculated one from the Alexandria database"}, "ground_state": {"method": "r²SCAN+rVV10", "program": "dft", "energy_above_hull_meV_per_atom": 0, "magnetic_order": "none"}, "notes_on_the_results": {"notes": ["No value is given. It is a semimetal or a poor metal, with a plasma energy of 1.0 eV in r²SCAN, whose few carriers depend too much on the functional and the mesh.", "The run's numbers follow all the same. They may be far off.", "By the Boltzmann equation, phonons give a perfect crystal 223 μΩ cm at 300 K, as the inverse of its mean conductivity. It is 149 in the plane of a and b, and 11669 along c.", "Carriers, in r²SCAN: a plasma energy of 1.04 eV, 0.38 states per eV per atom at the Fermi level, and a root mean square speed of 0.12 × 10⁶ m/s. The plasma energy is a root mean square over directions. It is 1.27 in the plane of a and b, and 0.208 along c.", "Scattering: λ = 0.33, and λ_tr = 0.32 with each collision counted by how much it turns the current. Half of λ_tr comes from phonons under 22.0 meV. The lifetime, by Drude's formula, is 20.3 fs.", "In μΩ cm, the resistivity is 1207 λ_tr over the square of the plasma energy in eV, times 0.92 for how fully 300 K excites the phonons, and times 0.68 for the rest: the current favours the states that scatter least, and the bands change within kT of the Fermi level. With only the temperature and the phonons' excitation changed, as in Ziman's formula, it rises by 0.386% per K at 300 K, and falls to 28.4 μΩ cm at 77 K, where that formula errs high. Half of the resistivity at 77 K comes from phonons under 16.4 meV.", "The mean free path, weighted by the current, is 3.82 nm. A square wire 8 nm wide along the best of three directions at right angles would have 197 μΩ cm, if its walls scatter every electron diffusely. Wires in other directions may differ: in our two tests on cubic metals, they gave up to 7% more in NiAl, and about twice as much in ReO₃.", "By Drude's formula, the resistivity is scaled from the plasma energy on the Fermi surface's mesh to the converged one. The mean free path isn't scaled, and its change with the mesh isn't given. With an eighth of the points on the mesh for the Fermi surface, the resistivity comes out 1% higher, and changes by up to 4% along single directions, and the wire's differs by 1%. The density of states on the mesh for the Fermi surface is 21% above the converged one, so λ is probably about as much too high. The figure that is given for the states at the Fermi level is the converged one, and not the mesh's. The phonons' own mesh wasn't refined. The phonons were calculated directly at none of the wavevectors that would double the primitive cell, so an instability there could be missed."], "on_the_method": {"known_error": "In our tests it gave 0.35 to 1.6 times the measured resistivities of 37 compounds, and typically 0.85 times. Those runs had passed the checks that this one failed."}}, "run_times": {"this_property": ["r²SCAN single point (4 atoms, 256 k-points): 3 s on 4 vCPUs (AMD EPYC).", "r²SCAN relaxation (4 atoms, 784 k-points, 6 steps): 5 s on 4 vCPUs (AMD EPYC).", "r²SCAN relaxation (4 atoms, 5,324 k-points, 4 steps): 11 s on 16 vCPUs (Intel Xeon).", "r²SCAN DFPT electron–phonon coupling with its ground state, Boltzmann resistivity and Eliashberg equations (4 atoms, 675 k-points, 25-point q-mesh, 12,800-point fine k- and q-mesh): 28 min on 16 vCPUs (Intel Xeon).", "Together these used 7.6 vCPU-hours."]}}